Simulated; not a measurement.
{"property": "core-level binding energies and their shifts (XPS)", "surface": "bare Mo(110)", "species": "HNEt2 (diethylamine), adsorbed whole. Its N is bonded to 1 Mo of the surface.", "structure_from": "r²SCAN+rVV10 in our DFT code relaxed it, after a search with a learned potential. It's the lowest structure found in which the adsorbate stays whole, and its reactions, which may lead lower, weren't searched for. In that functional it lies at -1.49 eV from the clean slab and the free adsorbate.", "series": ["Core levels after adsorption of the secondary amines on bare Mo(110), changing the alkyl groups", "Core levels after adsorption of HNEt2 on the close-packed faces of bare metals, changing the metal", "Core levels after adsorption of HNEt2 on the metals, nitrides and oxides that meet in selective deposition, changing the surface"], "slab": "The slab was cut from the bulk crystal, with 4 atomic layers. The lowest 2 are held at the bulk's places. Here its cell has 64 Mo, 4 C, N and 11 H in all, on 1.12 nm², which makes 0.89 of the added species per nm².", "definition": "A binding energy is the energy that takes one electron out of that atom's core shell, with the other electrons relaxed and the nuclei held, as in the main line of an X-ray photoelectron spectrum (XPS). It counts from the Fermi level. For a shift from a gas, the clean face's work function is added. A shift is this line less the other, so that a positive one is a higher binding energy. Its initial-state part is the change in the depth of the shell's Kohn–Sham level without a hole, and its final-state part is the rest, which is negative where the hole is better screened. Satellites, multiplets and vibrations are left out.", "method": "Plane-wave PAW DFT in VASP 6.6.1, in r²SCAN, RPBE and PBEsol, all on that one structure, with a cutoff of 450 eV, real-space projectors, Gaussian smearing of 0.15 eV, a Γ-centred 3×3 mesh, and the Coulomb kernel cut off across the vacuum. The PAW files are Mo_sv, C, N_GW and H. Each energy is the difference of two self-consistent total energies, with and without the hole (ΔSCF). The hole is spherical and has no spin, and the rest of the core is frozen. The runs have no spin. The electron goes to the Fermi level. Our own classical correction, for a charge and its mirror image with the calculated dipole, takes out the repulsion of the hole's periodic images. Charges are Bader's, from critic2, and count the hole's own. They're only a rough guide to a shift, since a hole makes its atom's basin swell, and the border between two atoms of one element moves easily. So a species' gain of Bader electrons overstates what the hole draws from the slab, most of all where its atom is bonded to the surface. A bond here is a distance within about 0.4 Å of the sum of two covalent radii.", "scale": "The calculation gives only differences, so each functional is made to match one measured line of each element, which no shift depends on: N 1s at 405.52 eV in NH3 gas (as given by Jana and Herbert, 2023); C 1s at 290.84 eV in CH4 gas (as given by Wang and Chong, 2025); Mo 3d5/2 at 227.9 eV from the Fermi level in molybdenum (as given by the X-Ray Data Booklet).", "known_errors": "Our lab check was on faces of metals, clean and with atoms or small molecules. r²SCAN missed 19 measured shifts of the substrate's own top atoms by 0.07 eV on average, or 20% of their mean size (RPBE by 0.06 eV and PBEsol by 0.06 eV), and by 0.1 at most, and had the right sign in 15 of the 15 of 0.2 eV or more. It missed 34 binding energies by 0.20 eV on average, or 0.05% (RPBE by 0.26 eV and PBEsol by 0.27 eV), and by 0.7 at most. In a change of those from one species or surface to another it missed by 0.29 eV, or 23% of the changes' mean size. That met our own marks. It had no case like this one, with such a species on this sort of substrate, so these values' errors may be larger. On the molecules by which we chose the PAW files, r²SCAN's shifts differed on average from those of all-electron PySCF, whose whole core relaxes, by 0.04 eV for N (1%; 8 molecules; 0.02 eV in the final-state part alone), 0.05 eV for C (1%; 10 molecules; 0.03 eV in the final-state part alone) and 0.17 eV for Mo (3%; 4 molecules; 0.04 eV in the final-state part alone). In tests on Al, Cu or Ru, a line moved by 0.02 eV on average and 0.07 at most with the holes twice as far apart, at the same coverage (6 holes, in PBEsol); by 0.01 eV on average and 0.02 at most with a finer k-mesh (6 holes, in PBEsol); by 0.04 eV on average and 0.14 at most with a cutoff of 600 eV and exact projectors (6 holes, in r²SCAN). At the top of a tall species the holes' distance moved one by 0.11 eV. No thicker slab of a metal was tested. No shift of a surface species from a free molecule was checked against measurements, and such a one also has the error of the face's vacuum level. The lines are for this coverage, and include the field of the species in the other cells. In three PBEsol tests outside metals, a quarter of the coverage moved a line by 0.14 to 0.37 eV, or 14 to 27% of the species' change to the vacuum level. A line also depends on its structure: bonds 0.02 Å shorter moved one molecule's Hf 4f by 0.22 eV.", "substrate": {"about": "Its own lines are of a hole in a supercell of 64 atoms of the bulk crystal, at the slab's calculated lattice. The scales' crystals have lattices of their own, so even a pure metal's line can differ a little from the one that sets its scale.", "binding_energy_eV": {"Mo 3d5/2": {"r²SCAN": 227.9, "RPBE": 227.9, "PBEsol": 227.9}}, "clean_face's_work_function_eV": {"r²SCAN": 4.63, "RPBE": 4.45, "PBEsol": 4.74}, "work_function_with_the_species_in_r²SCAN_eV": 3.54}, "lines": [{"line": "N 1s", "atom": "N1", "which_is": "N in HNEt2, bonded to H and 2 C, and to Mo of the surface", "atoms_like_it_with_itself": 1, "bond_lengths_ang": {"H": [1.02], "C": [1.48, 1.49], "surface Mo": [2.33]}, "height_over_the_clean_face's_outermost_heavy_atom_ang": 2.4, "binding_energy_eV": {"r²SCAN": 399.84, "RPBE": 399.85, "PBEsol": 399.87}, "shifts": [{"from": "free HNEt2's N bonded to H and 2 C", "eV": {"r²SCAN": 0.03, "RPBE": -0.11, "PBEsol": 0.07}, "initial-state_part_in_r²SCAN_eV": 2.83, "final-state_part_in_r²SCAN_eV": -2.8}], "in_r²SCAN": {"bader_charge_without_and_with_the_hole_e": [-1.18, -1.24], "species'_gain_of_bader_electrons_with_the_hole": 0.44, "correction_for_the_hole's_images_already_included_eV": -0.03}}, {"line": "C 1s", "atom": "C2", "which_is": "C in HNEt2, bonded to 2 H, N and C", "atoms_like_it_with_itself": 2, "bond_lengths_ang": {"H": [1.1, 1.1], "N": [1.49], "C": [1.51]}, "height_over_the_clean_face's_outermost_heavy_atom_ang": 3.2, "binding_energy_eV": {"r²SCAN": 286.05, "RPBE": 286.01, "PBEsol": 285.94}, "shifts": [{"from": "free HNEt2's C bonded to 2 H, N and C", "eV": {"r²SCAN": -0.56, "RPBE": -0.73, "PBEsol": -0.61}, "initial-state_part_in_r²SCAN_eV": 1.75, "final-state_part_in_r²SCAN_eV": -2.31}], "in_r²SCAN": {"bader_charge_without_and_with_the_hole_e": [0.34, -0.78], "species'_gain_of_bader_electrons_with_the_hole": 0.4, "correction_for_the_hole's_images_already_included_eV": -0.05}}, {"line": "C 1s", "atom": "C3", "which_is": "C in HNEt2, bonded to 3 H and C", "atoms_like_it_with_itself": 2, "bond_lengths_ang": {"H": [1.09, 1.09, 1.1], "C": [1.51]}, "height_over_the_clean_face's_outermost_heavy_atom_ang": 3.5, "binding_energy_eV": {"r²SCAN": 285.06, "RPBE": 285.05, "PBEsol": 284.94}, "shifts": [{"from": "free HNEt2's C bonded to 3 H and C", "eV": {"r²SCAN": -0.85, "RPBE": -1.02, "PBEsol": -0.9}, "initial-state_part_in_r²SCAN_eV": 1.5, "final-state_part_in_r²SCAN_eV": -2.35}], "in_r²SCAN": {"bader_charge_without_and_with_the_hole_e": [0.0, -1.1], "species'_gain_of_bader_electrons_with_the_hole": 0.38, "correction_for_the_hole's_images_already_included_eV": -0.07}}, {"line": "Mo 3d5/2", "atom": "Mo4", "which_is": "surface Mo bonded to 10 Mo, and to N of the species", "atoms_like_it_with_itself": 1, "bond_lengths_ang": {"Mo": "2.71 to 3.17", "species N": [2.33]}, "height_over_the_clean_face's_outermost_heavy_atom_ang": 0.1, "binding_energy_eV": {"r²SCAN": 227.83, "RPBE": 227.8, "PBEsol": 227.81}, "shifts": [{"from": "the substrate's own line", "eV": {"r²SCAN": -0.06, "RPBE": -0.1, "PBEsol": -0.09}, "initial-state_part_in_r²SCAN_eV": 0.09, "final-state_part_in_r²SCAN_eV": -0.15}], "in_r²SCAN": {"bader_charge_without_and_with_the_hole_e": [0.2, -0.24], "correction_for_the_hole's_images_already_included_eV": 0.0}}], "agreement_of_the_functionals": {"shifts_whose_sign_they_agree_on": 2, "shifts_whose_sign_they_disagree_on": 0, "other_shifts_within_0.1_eV_of_zero_in_one_or_more": 2, "their_mean_span": "0.14 eV, or 36% of the shifts' mean size"}, "clean_face's_top_atoms'_binding_energies_in_r²SCAN_eV": ["Mo bonded to 10 Mo, 0.0 Å deep: 227.71", "Mo bonded to 14 Mo, 2.1 Å deep: 228.03"], "structure": {"about": "In Å, with z along the outward normal. The atoms with lines are numbered, and the rest of the species and the slab's nearest atoms follow.", "cell_ang": [[10.891, 0.0, 0.0], [-3.63, 10.268, 0.0], [0.0, 0.0, 22.0]], "atoms": ["N1 0.00 0.00 0.00", "C2 1.16 -0.49 0.79", "C3 1.15 -1.99 1.01", "Mo4 0.14 -0.14 -2.32", "C -1.31 -0.37 0.59", "C -1.52 0.11 2.01", "H 0.35 -2.31 1.68", "H 1.02 -2.54 0.06", "H 2.10 -2.31 1.43", "H 1.19 0.02 1.76", "H 2.06 -0.19 0.24", "H 0.06 1.02 0.02", "H -1.43 -1.45 0.50", "H -2.08 0.09 -0.05", "H -2.55 -0.11 2.32", "H -0.85 -0.38 2.72", "H -1.38 1.19 2.09", "Mo -2.60 -0.12 -2.46", "Mo 1.04 -2.69 -2.46", "Mo 2.87 -0.11 -2.46", "Mo -0.77 -1.41 -4.59", "Mo 1.05 1.16 -4.59", "Mo -0.77 2.47 -2.48", "Mo 1.94 -1.40 -4.58", "Mo -1.66 1.15 -4.58", "Mo 1.96 2.46 -2.46", "Mo -1.69 -2.71 -2.47"]}, "run_times": ["the ground state of a slab in VASP, in PBEsol and then RPBE and then r²SCAN (80 atoms): 3,265 s on 16 vCPUs (Intel Xeon).", "a core hole of a slab in VASP, in PBEsol and then RPBE and then r²SCAN, 4 runs (80 atoms): 2,783 to 4,225 s each on 16 vCPUs (AMD EPYC)."]}